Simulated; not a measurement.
{"formula": "SrMg2Bi2", "space_group": "P-3m1", "property": "effective masses", "method": {"name": "HSE06 with spin–orbit coupling and without phonons, as the bare bands' conductivity masses, averaged over each edge's carriers at 300 K", "program": "dft"}, "notes": ["The remaining notes are on the crystal's structure and ground state.", "The ground state's two gaps alone don't show whether spin–orbit coupling has inverted the bands.", "Without spin–orbit coupling, the gap in r²SCAN+rVV10 of a compound of Pb, Bi or Po can be far wider than the real one, as it is in PbTe and Bi₂Te₃.", "With spin–orbit coupling a gap in r²SCAN+rVV10 is usually too narrow, unless the bands are inverted, so it needn't be nearer the real one than the gap without."], "caution": "Some of these results are doubtful; see the notes after them.", "values": {"electron_mass_mₑ": 0.053, "electron_mass_in_the_lightest_direction_mₑ": 0.05, "electron_mass_in_the_heaviest_direction_mₑ": 0.054, "electron_density_of_states_mass_mₑ": 0.045, "effective_density_of_conduction_states_at_300_K_per_cm3": 2.4e+17, "hole_mass_mₑ": 0.32, "hole_mass_in_the_lightest_direction_mₑ": 0.31, "hole_mass_in_the_heaviest_direction_mₑ": 0.32, "hole_density_of_states_mass_mₑ": 0.38, "effective_density_of_valence_states_at_300_K_per_cm3": 5.9e+18}, "structure": {"cell": {"a": 4.798, "c": 7.936}, "sites": [["Sr", "1a", 0, 0, 0], ["Mg", "2d", "1/3", "2/3", 0.3743], ["Bi", "2d", "1/3", "2/3", 0.7467]], "relaxed_in": "r²SCAN+rVV10", "starting_structure": "a calculated one from the Materials Project"}, "ground_state": {"method": "r²SCAN+rVV10", "program": "dft", "energy_above_hull_meV_per_atom": 0, "magnetic_order": "none"}, "notes_on_the_results": {"notes": ["Electrons at 300 K, from the DFT code's levels in HSE06, with spin–orbit coupling. The sums are on a k-mesh of 309,304 points, which is filled where there are carriers. HSE06's levels were found at 847 distinct points, and give a gap of 0.48 eV. Of the electrons, 87% lie in one valley at Γ and 13% in three valleys at M, 0.17 eV further from the gap.", "Over all their valleys, the conductivity mass is 0.054 mₑ in the ab plane and 0.050 along c, with a harmonic mean of 0.053. The density-of-states mass is 0.045 mₑ, and so the complexity factor is 0.8, which is that mass over the conductivity mass's harmonic mean in all three directions, both unrounded, to the power 3/2. Among the calculated states within 0.1 eV of the edge and the valleys within 0.2 eV, the next band lies at least 0.30 eV higher at the same wavevector.", "HSE06 can misplace one valley against another by 0.1 eV. The assured values, the least that are left with any one moved that far, though none beyond 0.2 eV is moved towards the edge, are 0.041 mₑ for the density-of-states mass and 0.8 for the complexity factor. With such a move either way, of the farther valleys too, or with none, the conductivity mass is estimated at 0.044 to 0.15 mₑ in whichever direction is then lightest, and 0.049 to 0.29 in the heaviest.", "The least direct gap is only 0.48 eV. Light masses often go nearly as that gap, and then share HSE06's error in it. Their mean at 300 K can be well above the mass at the edge itself.", "Holes at 300 K, from the DFT code's levels in HSE06, with spin–orbit coupling. The sums are on a k-mesh of 130,696 points, which is filled where there are carriers. HSE06's levels were found at 107 distinct points, and give a gap of 0.48 eV. The holes lie in one valley at Γ.", "Over all their valleys, the conductivity mass is 0.31 mₑ in the ab plane and 0.32 along c, with a harmonic mean of 0.32. The density-of-states mass is 0.38 mₑ, and so the complexity factor is 1.3, which is that mass over the conductivity mass's harmonic mean in all three directions, both unrounded, to the power 3/2. Somewhere among the calculated states within 0.1 eV of the edge, the band meets the next."], "on_the_method": {"known_error": "We have no test on so narrow a gap, and in our tests on 15 crystals without moments and with gaps over 1 eV, HSE06's electron masses were typically 10% from the measured ones, while holes' are less sure."}}, "run_times": {"this_property": ["HSE06 single point with band energies (5 atoms, 144 k-points, bands at 1 k-point): 35 s on 16 vCPUs (Intel Xeon).", "r²SCAN single point with band energies, 2 runs (5 atoms, 48 k-points, bands at 41 k-points): 6 to 8 s each on 4 vCPUs.", "r²SCAN+SOC single point with band energies, 11 runs (5 atoms, 48 k-points): from 14 s (bands at 1 k-point) to 56 s (bands at 41 k-points) on 4 vCPUs, summing to 7.4 min.", "r²SCAN+SOC single point with band energies, 20 runs (5 atoms, 48 k-points): from 10 s (bands at 42 k-points) to 35 s (bands at 95 k-points) on 16 vCPUs, summing to 5.8 min.", "HSE06+SOC single point with band energies, 37 runs (5 atoms, 75 k-points): from 55 s (bands at 2 k-points) to 27 min (bands at 27 k-points) on 16 vCPUs, summing to 5.0 h.", "Together these used 83 vCPU-hours."]}}